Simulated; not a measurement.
{"pair": "Ne–Mn", "atomic_numbers": [10, 25], "series": ["Short-range repulsion between Ne and another atom", "Short-range repulsion between Mn and another atom"], "about": "The energy of two neutral atoms as they're pushed together, over that of the separate atoms in the same method. It sets how an ion scatters and slows in plasma etching, sputtering and implantation. Each value is that of the lowest electronic state found with the nuclei at rest. A real collision can be too fast to stay in that state, and can eject electrons, and in a solid the neighbours change the last few eV.", "method": "All-electron calculations in PySCF, spin-unrestricted, with scalar relativity (spin-free X2C), Gaussian nuclei, density fitting and no spin–orbit coupling. The basis is Dyall's uncontracted all-electron triple-zeta one, to which we added even-tempered diffuse functions, and d and f functions in its gaps. It has no counterpoise correction. Of the functionals, r²SCAN is the main one, and only ωB97M-V has a term for dispersion.", "search": "At each distance r²SCAN searched the spins and the numbers of filled σ, π, δ and φ orbitals, in the like double-zeta basis, with real orbitals and the symmetry C2v. It moved one electron at a time, tried the neighbouring distances' configurations and orbitals, and tried opposite spins on the two atoms. The other methods ranked up to twelve of its configurations within 2 eV of its lowest, in that basis. Its own lowest few and each of theirs were then run in the triple-zeta basis, where each method gives its lowest. They all start from r²SCAN's orbitals, so they can miss a state that it puts higher or lacks, as where Hartree–Fock would part the two spins further, or slide into another of the same symmetry. No solution's stability was tested, so one may be a saddle point, and too high. For each free atom, up to eight within 2 eV were run in every method. A d-block atom was also run from every high-spin filling of its s and d orbitals, and of their hybrids. Under about 100 eV, Hartree–Fock then made a like search of its own for the pair, and gives the lower of its two results. MP2 and CCSD(T) weren't run on that search's states.", "correlated_methods": "CCSD(T) is unrestricted MP2 in the triple-zeta basis, plus the difference between CCSD(T) and MP2 in the double-zeta one, without its highest empty orbitals. For the pair it's the lowest over the configurations that are lowest in r²SCAN, ωB97M-V or MP2. A run with an amplitude over 0.6 has broken down, and isn't counted, for the pair or for an atom. CCSD(T) also needs the same Hartree–Fock determinant in both bases. So under 100 eV it isn't given where a jump in the difference between their MP2 correlation energies suggests otherwise, as at about 0.2% of points. MP2 and CCSD(T) correlate all 35 electrons.", "formulas": "ZBL, Kr–C and Molière aren't calculations of this pair. They're the general screened Coulomb formulas that simulators of sputtering and implantation use, with the last two on Firsov's screening length, as in SDTrimSP's manual (Mutzke et al., report IPP 2019-02).", "numerical_checks": "A sample of 89 pairs was searched again, about twice as widely. Atoms with open d shells are the hardest to search, and there is one such atom in 39 of those pairs, and two in 14. Of the sample's 1845 distances, the second search was over 0.05 eV lower at 5 (at worst by 0.08 eV, for Mg–La at 2.2 Å, or 4% of its energy of 2.11 eV), and the first at 4 (at worst by 0.12 eV, for Br–Zr at 2 Å, or 7.1% of its energy of -1.67 eV). At 24 test geometries of 12 pairs, a much finer grid, exact integrals on the same density, and dropping fewer nearly dependent functions each moved r²SCAN's repulsion by at most 0.004 eV, and at most 0.7%.", "lab_check": "This sort of pair hasn't been checked against measurements, which we have only for pairs of noble gases. Pairs of noble gases missed our check against 26 curves of 14 pairs, which were fitted to the scattering of fast beams between 1954 and 1974, and mostly come from one review (Leonas, Sov. Phys. Usp. 15, 266 (1973)). At the middles of those curves, from 0.4 to 78 eV, r²SCAN's closest approach is off by a mean 5.4% (the mark was 5%, the signed mean is +3.7% and the worst 13%), CCSD(T)'s by 5.4% and the ZBL formula's by 9.7%. In its changes between pairs, of a mean 0.61 Å, r²SCAN is off by 21% (the mark was a third), with the right sign in 219 of the 222 over 0.1 Å.", "free_atoms_in_r²SCAN": {"Ne": {"spin": 0, "highest_filled_level_eV": -13.97}, "Mn": {"spin": 5, "highest_filled_level_eV": -4.55}}, "energies_eV": [{"distance_Å": 0.125, "r²SCAN": 12096.1, "LDA": 12083.4, "PBE0": 12095.1, "ωB97M-V": 12098.8, "Hartree–Fock": 12104.4, "MP2": 12098.7, "CCSD(T)": 12099.1, "ZBL": 11889.0, "Kr–C": 12136.7, "Molière": 11616.7}, {"distance_Å": 0.15, "r²SCAN": 8752.6, "LDA": 8740.7, "PBE0": 8751.6, "ωB97M-V": 8755.2, "Hartree–Fock": 8759.8, "MP2": 8754.6, "CCSD(T)": 8755.3, "ZBL": 8634.8, "Kr–C": 8837.9, "Molière": 8472.3}, {"distance_Å": 0.2, "r²SCAN": 4980.8, "LDA": 4971.0, "PBE0": 4979.8, "ωB97M-V": 4982.7, "Hartree–Fock": 4984.9, "MP2": 4981.1, "CCSD(T)": 4981.8, "ZBL": 5004.2, "Kr–C": 5176.0, "Molière": 4989.4}, {"distance_Å": 0.25, "r²SCAN": 3106.0, "LDA": 3097.2, "PBE0": 3105.0, "ωB97M-V": 3107.6, "Hartree–Fock": 3108.9, "MP2": 3105.8, "CCSD(T)": 3106.4, "ZBL": 3147.4, "Kr–C": 3303.9, "Molière": 3224.4}, {"distance_Å": 0.3, "r²SCAN": 2087.8, "LDA": 2079.7, "PBE0": 2086.8, "ωB97M-V": 2089.0, "Hartree–Fock": 2090.5, "MP2": 2087.8, "CCSD(T)": 2088.3, "ZBL": 2090.9, "Kr–C": 2229.8, "Molière": 2220.5}, {"distance_Å": 0.35, "r²SCAN": 1469.1, "LDA": 1462.1, "PBE0": 1468.6, "ωB97M-V": 1470.7, "Hartree–Fock": 1473.9, "MP2": 1470.1, "CCSD(T)": 1470.6, "ZBL": 1446.2, "Kr–C": 1565.0, "Molière": 1600.5}, {"distance_Å": 0.4, "r²SCAN": 1022.1, "LDA": 1015.6, "PBE0": 1021.2, "ωB97M-V": 1022.9, "Hartree–Fock": 1025.5, "MP2": 1021.9, "CCSD(T)": 1022.6, "ZBL": 1032.2, "Kr–C": 1131.1, "Molière": 1193.0}, {"distance_Å": 0.45, "r²SCAN": 715.8, "LDA": 710.6, "PBE0": 715.2, "ωB97M-V": 716.7, "Hartree–Fock": 718.4, "MP2": 715.4, "CCSD(T)": 716.3, "ZBL": 755.7, "Kr–C": 836.6, "Molière": 911.8}, {"distance_Å": 0.5, "r²SCAN": 511.3, "LDA": 507.0, "PBE0": 510.9, "ωB97M-V": 512.2, "Hartree–Fock": 513.8, "MP2": 511.0, "CCSD(T)": 512.0, "ZBL": 565.0, "Kr–C": 630.5, "Molière": 710.2}, {"distance_Å": 0.6, "r²SCAN": 279.3, "LDA": 275.7, "PBE0": 279.1, "ωB97M-V": 280.1, "Hartree–Fock": 282.5, "MP2": 279.3, "CCSD(T)": 280.3, "ZBL": 332.1, "Kr–C": 374.9, "Molière": 448.9}, {"distance_Å": 0.7, "r²SCAN": 167.3, "LDA": 164.0, "PBE0": 167.3, "ωB97M-V": 168.0, "Hartree–Fock": 171.2, "MP2": 167.6, "CCSD(T)": 168.6, "ZBL": 205.5, "Kr–C": 233.8, "Molière": 294.5}, {"distance_Å": 0.8, "r²SCAN": 107.8, "LDA": 104.7, "PBE0": 108.0, "ωB97M-V": 108.5, "Hartree–Fock": 112.9, "MP2": 108.5, "CCSD(T)": 109.2, "ZBL": 132.1, "Kr–C": 151.4, "Molière": 198.0}, {"distance_Å": 0.9, "r²SCAN": 71.56, "LDA": 68.35, "PBE0": 71.64, "ωB97M-V": 72.01, "Hartree–Fock": 77.02, "MP2": 72.04, "CCSD(T)": 72.73, "ZBL": 87.45, "Kr–C": 101.0, "Molière": 135.5}, {"distance_Å": 1.0, "r²SCAN": 46.21, "LDA": 43.95, "PBE0": 46.54, "ωB97M-V": 46.93, "Hartree–Fock": 51.13, "MP2": 47.34, "CCSD(T)": 47.71, "ZBL": 59.29, "Kr–C": 68.92, "Molière": 94.03}, {"distance_Å": 1.1, "r²SCAN": 29.49, "LDA": 27.6, "PBE0": 29.86, "ωB97M-V": 30.18, "Hartree–Fock": 33.84, "MP2": 30.64, "CCSD(T)": 30.83, "ZBL": 40.98, "Kr–C": 47.95, "Molière": 65.92}, {"distance_Å": 1.2, "r²SCAN": 18.91, "LDA": 17.33, "PBE0": 19.29, "ωB97M-V": 19.54, "Hartree–Fock": 21.94, "MP2": 20.08, "CCSD(T)": 20.1, "ZBL": 28.81, "Kr–C": 33.86, "Molière": 46.6}, {"distance_Å": 1.3, "r²SCAN": 12.4, "LDA": 11.05, "PBE0": 12.73, "ωB97M-V": 12.95, "Hartree–Fock": 14.05, "MP2": 13.16, "CCSD(T)": 13.1, "ZBL": 20.56, "Kr–C": 24.2, "Molière": 33.18}, {"distance_Å": 1.4, "r²SCAN": 7.887, "LDA": 7.042, "PBE0": 8.145, "ωB97M-V": 8.316, "Hartree–Fock": 9.121, "MP2": 8.514, "CCSD(T)": 8.423, "ZBL": 14.86, "Kr–C": 17.47, "Molière": 23.76}, {"distance_Å": 1.5, "r²SCAN": 5.06, "LDA": 4.379, "PBE0": 5.31, "ωB97M-V": 5.437, "Hartree–Fock": 6.049, "MP2": 5.624, "CCSD(T)": 5.525, "ZBL": 10.88, "Kr–C": 12.71, "Molière": 17.11}, {"distance_Å": 1.6, "r²SCAN": 3.317, "LDA": 2.762, "PBE0": 3.552, "ωB97M-V": 3.648, "Hartree–Fock": 4.129, "MP2": 3.816, "CCSD(T)": 3.723, "ZBL": 8.056, "Kr–C": 9.313, "Molière": 12.37}, {"distance_Å": 1.8, "r²SCAN": 1.557, "LDA": 1.171, "PBE0": 1.749, "ωB97M-V": 1.804, "Hartree–Fock": 2.133, "MP2": 1.929, "CCSD(T)": 1.862, "ZBL": 4.556, "Kr–C": 5.077, "Molière": 6.544}, {"distance_Å": 2.0, "r²SCAN": 0.834, "LDA": 0.551, "PBE0": 0.972, "ωB97M-V": 1.004, "Hartree–Fock": 1.254, "MP2": 1.089, "CCSD(T)": 1.05, "ZBL": 2.673, "Kr–C": 2.812, "Molière": 3.504}, {"distance_Å": 2.2, "r²SCAN": 0.495, "LDA": 0.279, "PBE0": 0.581, "ωB97M-V": 0.598, "Hartree–Fock": 0.802, "MP2": 0.658, "CCSD(T)": 0.638, "ZBL": 1.618, "Kr–C": 1.577, "Molière": 1.895}, {"distance_Å": 2.4, "r²SCAN": 0.309, "LDA": 0.14, "PBE0": 0.354, "ωB97M-V": 0.359, "Hartree–Fock": 0.532, "MP2": 0.408, "CCSD(T)": 0.397, "ZBL": 1.006, "Kr–C": 0.892, "Molière": 1.034}, {"distance_Å": 2.6, "r²SCAN": 0.195, "LDA": 0.06, "PBE0": 0.213, "ωB97M-V": 0.21, "Hartree–Fock": 0.355, "MP2": 0.252, "CCSD(T)": 0.246, "ZBL": 0.639, "Kr–C": 0.509, "Molière": 0.568}, {"distance_Å": 2.8, "r²SCAN": 0.121, "LDA": 0.014, "PBE0": 0.125, "ωB97M-V": 0.118, "Hartree–Fock": 0.236, "MP2": 0.153, "CCSD(T)": 0.149, "ZBL": 0.413, "Kr–C": 0.292, "Molière": 0.314}, {"distance_Å": 3.0, "r²SCAN": 0.072, "LDA": -0.012, "PBE0": 0.069, "ωB97M-V": 0.061, "Hartree–Fock": 0.156, "MP2": 0.09, "CCSD(T)": 0.087, "ZBL": 0.271, "Kr–C": 0.168, "Molière": 0.174}, {"distance_Å": 3.25, "r²SCAN": 0.033, "LDA": -0.025, "PBE0": 0.03, "ωB97M-V": 0.023, "Hartree–Fock": 0.091, "MP2": 0.043, "CCSD(T)": 0.041, "ZBL": 0.162, "Kr–C": 0.085, "Molière": 0.084}], "closest_approach": {"about": "The turning point of a head-on collision with that energy in the centre-of-mass frame, by interpolating each method's energies.", "values": [{"energy_eV": 1, "distance_Å": {"r²SCAN": 1.938, "LDA": 1.84, "PBE0": 1.99, "ωB97M-V": 2.002, "Hartree–Fock": 2.098, "MP2": 2.032, "CCSD(T)": 2.018, "ZBL": 2.402, "Kr–C": 2.36, "Molière": 2.411}, "formulas'_errors_in_%_of_r²SCAN's_distance": {"ZBL": 24.0, "Kr–C": 21.8, "Molière": 24.4}, "of_the_methods_but_Hartree–Fock": {"spread_in_%_of_r²SCAN's_distance": 9.9, "against_ZBL": "all stop the atoms closer together"}}, {"energy_eV": 3, "distance_Å": {"r²SCAN": 1.625, "LDA": 1.582, "PBE0": 1.645, "ωB97M-V": 1.652, "Hartree–Fock": 1.692, "MP2": 1.667, "CCSD(T)": 1.659, "ZBL": 1.956, "Kr–C": 1.978, "Molière": 2.05}, "formulas'_errors_in_%_of_r²SCAN's_distance": {"ZBL": 20.3, "Kr–C": 21.7, "Molière": 26.2}, "of_the_methods_but_Hartree–Fock": {"spread_in_%_of_r²SCAN's_distance": 5.2, "against_ZBL": "all stop the atoms closer together"}}, {"energy_eV": 10, "distance_Å": {"r²SCAN": 1.348, "LDA": 1.322, "PBE0": 1.354, "ωB97M-V": 1.358, "Hartree–Fock": 1.378, "MP2": 1.363, "CCSD(T)": 1.361, "ZBL": 1.528, "Kr–C": 1.577, "Molière": 1.666}, "formulas'_errors_in_%_of_r²SCAN's_distance": {"ZBL": 13.3, "Kr–C": 17.0, "Molière": 23.6}, "of_the_methods_but_Hartree–Fock": {"spread_in_%_of_r²SCAN's_distance": 3.0, "against_ZBL": "all stop the atoms closer together"}}, {"energy_eV": 30, "distance_Å": {"r²SCAN": 1.096, "LDA": 1.082, "PBE0": 1.099, "ωB97M-V": 1.101, "Hartree–Fock": 1.128, "MP2": 1.105, "CCSD(T)": 1.106, "ZBL": 1.188, "Kr–C": 1.236, "Molière": 1.33}, "formulas'_errors_in_%_of_r²SCAN's_distance": {"ZBL": 8.4, "Kr–C": 12.7, "Molière": 21.3}, "of_the_methods_but_Hartree–Fock": {"spread_in_%_of_r²SCAN's_distance": 2.2, "against_ZBL": "all stop the atoms closer together"}}, {"energy_eV": 100, "distance_Å": {"r²SCAN": 0.818, "LDA": 0.811, "PBE0": 0.818, "ωB97M-V": 0.82, "Hartree–Fock": 0.831, "MP2": 0.82, "CCSD(T)": 0.821, "ZBL": 0.867, "Kr–C": 0.902, "Molière": 0.983}, "formulas'_errors_in_%_of_r²SCAN's_distance": {"ZBL": 6.0, "Kr–C": 10.3, "Molière": 20.2}, "of_the_methods_but_Hartree–Fock": {"spread_in_%_of_r²SCAN's_distance": 1.3, "against_ZBL": "all stop the atoms closer together"}}, {"energy_eV": 300, "distance_Å": {"r²SCAN": 0.587, "LDA": 0.585, "PBE0": 0.587, "ωB97M-V": 0.588, "Hartree–Fock": 0.589, "MP2": 0.587, "CCSD(T)": 0.588, "ZBL": 0.62, "Kr–C": 0.646, "Molière": 0.695}, "formulas'_errors_in_%_of_r²SCAN's_distance": {"ZBL": 5.6, "Kr–C": 10.0, "Molière": 18.4}, "of_the_methods_but_Hartree–Fock": {"spread_in_%_of_r²SCAN's_distance": 0.5, "against_ZBL": "all stop the atoms closer together"}}, {"energy_eV": 1000, "distance_Å": {"r²SCAN": 0.403, "LDA": 0.4022, "PBE0": 0.4029, "ωB97M-V": 0.4032, "Hartree–Fock": 0.4035, "MP2": 0.403, "CCSD(T)": 0.4031, "ZBL": 0.4049, "Kr–C": 0.42, "Molière": 0.4324}, "formulas'_errors_in_%_of_r²SCAN's_distance": {"ZBL": 0.5, "Kr–C": 4.2, "Molière": 7.3}, "of_the_methods_but_Hartree–Fock": {"spread_in_%_of_r²SCAN's_distance": 0.2, "against_ZBL": "all stop the atoms closer together"}}, {"energy_eV": 3000, "distance_Å": {"r²SCAN": 0.2541, "LDA": 0.2537, "PBE0": 0.254, "ωB97M-V": 0.2541, "Hartree–Fock": 0.2542, "MP2": 0.2541, "CCSD(T)": 0.2541, "ZBL": 0.2556, "Kr–C": 0.2617, "Molière": 0.2591}, "formulas'_errors_in_%_of_r²SCAN's_distance": {"ZBL": 0.6, "Kr–C": 3.0, "Molière": 2.0}, "of_the_methods_but_Hartree–Fock": {"spread_in_%_of_r²SCAN's_distance": 0.2, "against_ZBL": "all stop the atoms closer together"}}]}, "momentum_transfer_cross_section": {"about": "The classical scattering integral of 1 − cos θ over the impact area, at that energy in the centre-of-mass frame, by our own quadrature. A calculated curve counts only where it's positive, so the pair's attraction is left out. The nuclear stopping is the energy that the moving atom loses to one at rest, integrated over the impact area, and so is that area times half its loss in a head-on collision. It's for the elements' mean masses, and leaves out electronic stopping.", "values": [{"energy_eV": 100, "area_Å²": {"r²SCAN": 2.58, "LDA": 2.52, "PBE0": 2.58, "ωB97M-V": 2.59, "Hartree–Fock": 2.69, "MP2": 2.59, "CCSD(T)": 2.61, "ZBL": 2.89, "Kr–C": 3.14, "Molière": 3.71}, "formulas'_errors_in_%_of_r²SCAN's_area": {"ZBL": 12.1, "Kr–C": 21.8, "Molière": 43.8}, "nuclear_stopping": {"Ne on Mn": {"energy_in_the_laboratory_eV": 137, "eV_Å²": {"r²SCAN": 139.0, "ZBL": 155.0}}, "Mn on Ne": {"energy_in_the_laboratory_eV": 372, "eV_Å²": {"r²SCAN": 377.0, "ZBL": 423.0}}}}, {"energy_eV": 300, "area_Å²": {"r²SCAN": 1.38, "LDA": 1.36, "PBE0": 1.37, "ωB97M-V": 1.38, "Hartree–Fock": 1.4, "MP2": 1.38, "CCSD(T)": 1.38, "ZBL": 1.54, "Kr–C": 1.67, "Molière": 1.98}, "formulas'_errors_in_%_of_r²SCAN's_area": {"ZBL": 12.1, "Kr–C": 21.7, "Molière": 43.6}, "nuclear_stopping": {"Ne on Mn": {"energy_in_the_laboratory_eV": 410, "eV_Å²": {"r²SCAN": 222.0, "ZBL": 249.0}}, "Mn on Ne": {"energy_in_the_laboratory_eV": 1117, "eV_Å²": {"r²SCAN": 604.0, "ZBL": 677.0}}}}, {"energy_eV": 1000, "area_Å²": {"r²SCAN": 0.657, "LDA": 0.653, "PBE0": 0.656, "ωB97M-V": 0.657, "Hartree–Fock": 0.658, "MP2": 0.656, "CCSD(T)": 0.657, "ZBL": 0.694, "Kr–C": 0.751, "Molière": 0.833}, "formulas'_errors_in_%_of_r²SCAN's_area": {"ZBL": 5.7, "Kr–C": 14.4, "Molière": 26.9}, "nuclear_stopping": {"Ne on Mn": {"energy_in_the_laboratory_eV": 1367, "eV_Å²": {"r²SCAN": 353.0, "ZBL": 373.0}}, "Mn on Ne": {"energy_in_the_laboratory_eV": 3722, "eV_Å²": {"r²SCAN": 960.0, "ZBL": 1020.0}}}}, {"energy_eV": 3000, "area_Å²": {"r²SCAN": 0.296, "LDA": 0.295, "PBE0": 0.296, "ωB97M-V": 0.296, "Hartree–Fock": 0.296, "MP2": 0.296, "CCSD(T)": 0.296, "ZBL": 0.297, "Kr–C": 0.316, "Molière": 0.322}, "formulas'_errors_in_%_of_r²SCAN's_area": {"ZBL": 0.3, "Kr–C": 6.7, "Molière": 8.9}, "nuclear_stopping": {"Ne on Mn": {"energy_in_the_laboratory_eV": 4102, "eV_Å²": {"r²SCAN": 477.0, "ZBL": 478.0}}, "Mn on Ne": {"energy_in_the_laboratory_eV": 11167, "eV_Å²": {"r²SCAN": 1300.0, "ZBL": 1300.0}}}}]}, "electronic_states": {"about": "In r²SCAN. The screening is the energy as a share of the bare nuclei's repulsion. The spin is the excess of electrons with one spin over those with the other, or 2S. Where S² is well over S(S + 1), the determinant mixes several spin states, and its spin needn't be the true ground state's. Other methods' spins are given where their lowest configuration's differs. A dipole is positive if the second atom's end is. The next configuration's energy is over the lowest's, and is given only where one that was run lies within 1 eV. It has to differ in its numbers of σ, π, δ or φ electrons, or of doubly filled orbitals.", "values": [{"distance_Å": 0.125, "screening": 0.42, "electrons": "16 σ, 15 π, 4 δ", "spin": 1, "S²": 0.93, "highest_filled_level_eV": -6.06, "dipole_D": -1.01, "starts_tried": 9}, {"distance_Å": 0.15, "screening": 0.365, "electrons": "17 σ, 14 π, 4 δ", "spin": 3, "S²": 3.75, "highest_filled_level_eV": -6.16, "dipole_D": -0.87, "starts_tried": 13}, {"distance_Å": 0.2, "screening": 0.277, "electrons": "17 σ, 14 π, 4 δ", "spin": 3, "S²": 3.75, "highest_filled_level_eV": -5.4, "dipole_D": -0.46, "starts_tried": 11}, {"distance_Å": 0.25, "screening": 0.216, "electrons": "17 σ, 14 π, 4 δ", "spin": 3, "S²": 3.75, "highest_filled_level_eV": -4.83, "dipole_D": -0.2, "next_configuration_eV": 0.82, "starts_tried": 11}, {"distance_Å": 0.3, "screening": 0.174, "electrons": "17 σ, 14 π, 4 δ", "spin": 3, "S²": 3.75, "highest_filled_level_eV": -4.52, "dipole_D": -0.12, "spin_in_other_methods": {"LDA": 1, "PBE0": 1, "ωB97M-V": 1, "CCSD(T)": 1}, "next_configuration_eV": 0.02, "starts_tried": 10}, {"distance_Å": 0.35, "screening": 0.143, "electrons": "17 σ, 14 π, 4 δ", "spin": 3, "S²": 3.77, "highest_filled_level_eV": -4.01, "dipole_D": 0.27, "spin_in_other_methods": {"Hartree–Fock": 1}, "next_configuration_eV": 0.66, "starts_tried": 15}, {"distance_Å": 0.4, "screening": 0.114, "electrons": "18 σ, 13 π, 4 δ", "spin": 1, "S²": 0.77, "highest_filled_level_eV": -4.49, "dipole_D": 1.91, "spin_in_other_methods": {"Hartree–Fock": 3}, "next_configuration_eV": 0.13, "starts_tried": 12}, {"distance_Å": 0.45, "screening": 0.0895, "electrons": "17 σ, 14 π, 4 δ", "spin": 3, "S²": 3.75, "highest_filled_level_eV": -4.67, "dipole_D": 2.04, "spin_in_other_methods": {"LDA": 1, "ωB97M-V": 1, "CCSD(T)": 1}, "next_configuration_eV": 0.27, "starts_tried": 12}, {"distance_Å": 0.5, "screening": 0.071, "electrons": "17 σ, 14 π, 4 δ", "spin": 3, "S²": 3.75, "highest_filled_level_eV": -4.78, "dipole_D": 1.57, "next_configuration_eV": 0.55, "starts_tried": 11}, {"distance_Å": 0.6, "screening": 0.0466, "electrons": "17 σ, 14 π, 4 δ", "spin": 3, "S²": 3.75, "highest_filled_level_eV": -4.82, "dipole_D": 0.43, "next_configuration_eV": 0.76, "starts_tried": 12}, {"distance_Å": 0.7, "screening": 0.0325, "electrons": "17 σ, 14 π, 4 δ", "spin": 3, "S²": 3.76, "highest_filled_level_eV": -4.64, "dipole_D": -0.71, "next_configuration_eV": 0.68, "starts_tried": 13}, {"distance_Å": 0.8, "screening": 0.024, "electrons": "17 σ, 14 π, 4 δ", "spin": 3, "S²": 3.76, "highest_filled_level_eV": -4.26, "dipole_D": -1.69, "spin_in_other_methods": {"ωB97M-V": 1, "CCSD(T)": 1}, "next_configuration_eV": 0.35, "starts_tried": 17}, {"distance_Å": 0.9, "screening": 0.0179, "electrons": "18 σ, 13 π, 4 δ", "spin": 1, "S²": 0.76, "highest_filled_level_eV": -4.27, "dipole_D": -2.82, "spin_in_other_methods": {"Hartree–Fock": 3, "MP2": 3}, "next_configuration_eV": 0.09, "starts_tried": 18}, {"distance_Å": 1.0, "screening": 0.0128, "electrons": "18 σ, 14 π, 3 δ", "spin": 3, "S²": 3.77, "highest_filled_level_eV": -4.16, "dipole_D": -2.61, "starts_tried": 22}, {"distance_Å": 1.1, "screening": 0.00901, "electrons": "18 σ, 14 π, 3 δ", "spin": 3, "S²": 3.77, "highest_filled_level_eV": -3.43, "dipole_D": -2.21, "starts_tried": 19}, {"distance_Å": 1.2, "screening": 0.0063, "electrons": "18 σ, 14 π, 3 δ", "spin": 3, "S²": 3.77, "highest_filled_level_eV": -3.01, "dipole_D": -1.84, "spin_in_other_methods": {"Hartree–Fock": 5}, "next_configuration_eV": 0.94, "starts_tried": 19}, {"distance_Å": 1.3, "screening": 0.00448, "electrons": "18 σ, 14 π, 3 δ", "spin": 3, "S²": 3.8, "highest_filled_level_eV": -2.74, "dipole_D": -1.6, "spin_in_other_methods": {"PBE0": 5, "Hartree–Fock": 5, "MP2": 5, "CCSD(T)": 5}, "next_configuration_eV": 0.08, "starts_tried": 19}, {"distance_Å": 1.4, "screening": 0.00307, "electrons": "19 σ, 14 π, 2 δ", "spin": 5, "S²": 8.81, "highest_filled_level_eV": -3.82, "dipole_D": -3.48, "next_configuration_eV": 0.58, "starts_tried": 16}, {"distance_Å": 1.5, "screening": 0.00211, "electrons": "19 σ, 14 π, 2 δ", "spin": 5, "S²": 8.81, "highest_filled_level_eV": -4.13, "dipole_D": -3.13, "starts_tried": 16}, {"distance_Å": 1.6, "screening": 0.00147, "electrons": "19 σ, 14 π, 2 δ", "spin": 5, "S²": 8.8, "highest_filled_level_eV": -4.05, "dipole_D": -2.86, "starts_tried": 16}, {"distance_Å": 1.8, "screening": 0.000779, "electrons": "19 σ, 14 π, 2 δ", "spin": 5, "S²": 8.8, "highest_filled_level_eV": -3.99, "dipole_D": -2.42, "starts_tried": 16}, {"distance_Å": 2.0, "screening": 0.000463, "electrons": "19 σ, 14 π, 2 δ", "spin": 5, "S²": 8.79, "highest_filled_level_eV": -4.02, "dipole_D": -2.03, "starts_tried": 20}, {"distance_Å": 2.2, "screening": 0.000302, "electrons": "19 σ, 14 π, 2 δ", "spin": 5, "S²": 8.78, "highest_filled_level_eV": -4.11, "dipole_D": -1.66, "starts_tried": 20}, {"distance_Å": 2.4, "screening": 0.000206, "electrons": "19 σ, 14 π, 2 δ", "spin": 5, "S²": 8.78, "highest_filled_level_eV": -4.21, "dipole_D": -1.32, "starts_tried": 20}, {"distance_Å": 2.6, "screening": 0.000141, "electrons": "19 σ, 14 π, 2 δ", "spin": 5, "S²": 8.78, "highest_filled_level_eV": -4.31, "dipole_D": -1.01, "starts_tried": 20}, {"distance_Å": 2.8, "screening": 9.43e-05, "electrons": "19 σ, 14 π, 2 δ", "spin": 5, "S²": 8.78, "highest_filled_level_eV": -4.38, "dipole_D": -0.74, "starts_tried": 20}, {"distance_Å": 3.0, "screening": 6e-05, "electrons": "19 σ, 14 π, 2 δ", "spin": 5, "S²": 8.78, "highest_filled_level_eV": -4.44, "dipole_D": -0.51, "starts_tried": 20}, {"distance_Å": 3.25, "screening": 3.01e-05, "electrons": "19 σ, 14 π, 2 δ", "spin": 5, "S²": 8.78, "highest_filled_level_eV": -4.49, "dipole_D": -0.3, "starts_tried": 17}]}, "convergence_with_the_basis": [{"distance_Å": 0.25, "r²SCAN_eV": {"double_zeta": 3143.9, "triple_zeta": 3106.0, "quadruple_zeta": 3104.5}, "triple_over_quadruple_in_%": 0.0}, {"distance_Å": 0.6, "r²SCAN_eV": {"double_zeta": 286.1, "triple_zeta": 279.3, "quadruple_zeta": 278.7}, "triple_over_quadruple_in_%": 0.2}, {"distance_Å": 1.1, "r²SCAN_eV": {"double_zeta": 29.82, "triple_zeta": 29.49, "quadruple_zeta": 29.45}, "triple_over_quadruple_in_%": 0.1}, {"distance_Å": 1.6, "r²SCAN_eV": {"double_zeta": 3.346, "triple_zeta": 3.317, "quadruple_zeta": 3.312}, "triple_over_quadruple_in_%": 0.2}], "against_VASP": {"about": "How close VASP's PAW files can come. These are other runs than those above: r²SCAN without spin and with Fermi smearing of 0.3 eV, for the pair and its atoms, so that both codes treat spin and occupations alike. The values are free energies. VASP had its PBE-made files, a cubic box of 11 Å and the stated cutoff. Its error is against PySCF with all electrons, and includes those of its frozen cores, its overlapping spheres, its cutoff and its box, and that of PySCF's basis. The box's reached 3.5% in tests with Cs, at 3 eV. VASP's error is given as a percentage only where the all-electron repulsion is over 3 eV. A null is a run that didn't converge or finish, as VASP's may not where its spheres overlap far.", "values": [{"distance_Å": 0.7, "all_electrons_eV": 162.9, "VASP_eV": {"Ne and Mn at 400 eV": 145.1, "Ne and Mn_pv at 400 eV": 204.3, "Ne_GW and Mn_sv_GW at 900 eV": 253.8}, "error_in_%": {"Ne and Mn at 400 eV": -10.9, "Ne and Mn_pv at 400 eV": 25.4, "Ne_GW and Mn_sv_GW at 900 eV": 55.8}}, {"distance_Å": 0.8, "all_electrons_eV": 103.1, "VASP_eV": {"Ne and Mn at 400 eV": 88.09, "Ne and Mn_pv at 400 eV": 120.1, "Ne_GW and Mn_sv_GW at 900 eV": 143.2}, "error_in_%": {"Ne and Mn at 400 eV": -14.6, "Ne and Mn_pv at 400 eV": 16.5, "Ne_GW and Mn_sv_GW at 900 eV": 38.9}}, {"distance_Å": 0.9, "all_electrons_eV": 66.72, "VASP_eV": {"Ne and Mn at 400 eV": 54.1, "Ne and Mn_pv at 400 eV": 69.96, "Ne_GW and Mn_sv_GW at 900 eV": 81.13}, "error_in_%": {"Ne and Mn at 400 eV": -18.9, "Ne and Mn_pv at 400 eV": 4.8, "Ne_GW and Mn_sv_GW at 900 eV": 21.6}}, {"distance_Å": 1.0, "all_electrons_eV": 42.58, "VASP_eV": {"Ne and Mn at 400 eV": 34.04, "Ne and Mn_pv at 400 eV": 41.42, "Ne_GW and Mn_sv_GW at 900 eV": 46.97}, "error_in_%": {"Ne and Mn at 400 eV": -20.1, "Ne and Mn_pv at 400 eV": -2.7, "Ne_GW and Mn_sv_GW at 900 eV": 10.3}}, {"distance_Å": 1.1, "all_electrons_eV": 26.55, "VASP_eV": {"Ne and Mn at 400 eV": 22.0, "Ne and Mn_pv at 400 eV": 25.43, "Ne_GW and Mn_sv_GW at 900 eV": 27.78}, "error_in_%": {"Ne and Mn at 400 eV": -17.1, "Ne and Mn_pv at 400 eV": -4.2, "Ne_GW and Mn_sv_GW at 900 eV": 4.6}}, {"distance_Å": 1.2, "all_electrons_eV": 16.21, "VASP_eV": {"Ne and Mn at 400 eV": 14.39, "Ne and Mn_pv at 400 eV": 15.97, "Ne_GW and Mn_sv_GW at 900 eV": 16.61}, "error_in_%": {"Ne and Mn at 400 eV": -11.2, "Ne and Mn_pv at 400 eV": -1.4, "Ne_GW and Mn_sv_GW at 900 eV": 2.5}}, {"distance_Å": 1.3, "all_electrons_eV": 9.732, "VASP_eV": {"Ne and Mn at 400 eV": 9.297, "Ne and Mn_pv at 400 eV": 10.01, "Ne_GW and Mn_sv_GW at 900 eV": 9.937}, "error_in_%": {"Ne and Mn at 400 eV": -4.5, "Ne and Mn_pv at 400 eV": 2.9, "Ne_GW and Mn_sv_GW at 900 eV": 2.1}}, {"distance_Å": 1.4, "all_electrons_eV": 5.77, "VASP_eV": {"Ne and Mn at 400 eV": 5.823, "Ne and Mn_pv at 400 eV": 6.132, "Ne_GW and Mn_sv_GW at 900 eV": 5.905}, "error_in_%": {"Ne and Mn at 400 eV": 0.9, "Ne and Mn_pv at 400 eV": 6.3, "Ne_GW and Mn_sv_GW at 900 eV": 2.3}}, {"distance_Å": 1.5, "all_electrons_eV": 3.392, "VASP_eV": {"Ne and Mn at 400 eV": 3.526, "Ne and Mn_pv at 400 eV": 3.652, "Ne_GW and Mn_sv_GW at 900 eV": 3.472}, "error_in_%": {"Ne and Mn at 400 eV": 3.9, "Ne and Mn_pv at 400 eV": 7.7, "Ne_GW and Mn_sv_GW at 900 eV": 2.3}}, {"distance_Å": 1.6, "all_electrons_eV": 1.991, "VASP_eV": {"Ne and Mn at 400 eV": 2.083, "Ne and Mn_pv at 400 eV": 2.137, "Ne_GW and Mn_sv_GW at 900 eV": 2.03}}, {"distance_Å": 1.8, "all_electrons_eV": 0.72, "VASP_eV": {"Ne and Mn at 400 eV": 0.749, "Ne and Mn_pv at 400 eV": 0.77, "Ne_GW and Mn_sv_GW at 900 eV": 0.725}}, {"distance_Å": 2.0, "all_electrons_eV": 0.315, "VASP_eV": {"Ne and Mn at 400 eV": 0.326, "Ne and Mn_pv at 400 eV": 0.338, "Ne_GW and Mn_sv_GW at 900 eV": 0.3}}]}, "run_times": ["a free atom's levels in PySCF, in r²SCAN and then Hartree–Fock, to choose its frozen core, 2 runs (1 atoms): 2 to 7 s each on 16 vCPUs (AMD EPYC).", "all-electron runs of a free atom in PySCF: a search of its configurations in r²SCAN, and then LDA, PBE0, ωB97M-V, Hartree–Fock, MP2 and CCSD(T), 2 runs (1 atoms): 5 to 100 s each on 16 vCPUs (AMD EPYC, Intel Xeon).", "all-electron runs of the pair at each distance in PySCF: a search of its configurations in r²SCAN, and then LDA, PBE0, ωB97M-V, Hartree–Fock, MP2 and CCSD(T) (2 atoms): 4,198 s on 16 vCPUs (AMD EPYC).", "a search of the pair's configurations, in all-electron Hartree–Fock in PySCF (2 atoms): 293 s on 16 vCPUs (AMD EPYC).", "all-electron runs of a free atom in PySCF, from each high-spin filling of its s and d orbitals: r²SCAN, LDA, PBE0, ωB97M-V, Hartree–Fock, MP2 and CCSD(T) (1 atoms): 86 s on 16 vCPUs (AMD EPYC).", "a wider search of the pair's configurations, in all-electron r²SCAN in PySCF (2 atoms): 340 s on 16 vCPUs (AMD EPYC).", "all-electron r²SCAN single points without spin in PySCF, of the pair and its atoms (2 atoms): 58 s on 16 vCPUs (AMD EPYC)."]}